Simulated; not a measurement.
{"formula": "Hf2ON2", "space_group": "I4/mmm", "property": "point defect", "of": {"defect": "interstitial H"}, "method": {"name": "r²SCAN supercell at one k-point, searched from several starting structures in PBEsol, corrected for its size, and set against HSE06's band edges", "program": "VASP 6.6.1, with our DFT code for the band edges and the permittivity, and pydefect 0.10.1 for the correction", "known_error": "Hydrogen's levels were 0.07 eV from measured ones on average in eight semiconductors, though in wide gaps it came out deep where a shallow state is also seen; formation energies were 0.5 eV off for Schottky and Frenkel pairs, nearly all in halides, and a like calculation of neutral oxygen vacancies was 0.8 eV off."}, "notes": ["Charges from +1 to −1 were calculated, in a supercell of 60 atoms whose images lie 10.9 Å apart. There, at one mean-value k-point, away from Γ, VASP relaxed ten defect structures with PBEsol, and then, with r²SCAN, the best at each charge that the defect held. A relaxation stops, often at its first step in the second functional, once it is predicted to gain under 4 meV more in the first or 8 meV in the second, and that gain is counted. One that runs out of steps may have up to 50 meV left. The size correction (after Kumagai and Oba) uses a static permittivity of 6.4 to 15.0 by axis.", "Only its likeliest places were calculated, so a lower one may have been missed. Only the nearest neighbours are listed, so longer bonds may be left out. HSE06 often makes so wide a gap too narrow, by a few tenths of an eV or, in the widest, by over 2 eV, so levels may lie further from one edge or both than is given, and one just inside the true gap may be missed. The edges' error also passes into the formation energies of charged states, and of those with a shallow or localised carrier.", "The remaining notes are on the crystal's structure and ground state.", "The gap in r²SCAN is typically 20 to 30% too narrow, by our tests."], "values": {"host_band_gap_eV": 3.02, "stable_charges": [1, -1], "transition_levels": [{"charges": "+1/-1", "above_valence_band_eV": 2.31, "below_conduction_band_eV": 0.72}], "formation_energy_with_fermi_level_at_valence_band_top_eV": {"+1": -0.37, "-1": 4.25}, "formation_energy_with_fermi_level_in_mid_gap_eV": 1.15, "growth_for_these_energies": {"favours_the_defect": "most", "chemical_potentials_from_elements_at_0_K_eV": {"H": -0.71}, "in_equilibrium_with": ["H₂ gas at 1000 K and 1 bar"]}}, "structure": {"cell": {"a": 3.991, "c": 10.852}, "sites": [["Hf", "4e", 0, 0, 0.179], ["O", "2a", 0, 0, 0], ["N", "4d", 0, 0.5, 0.25]], "relaxed_in": "r²SCAN", "starting_structure": "a calculated one from the Open Quantum Materials Database"}, "ground_state": {"method": "r²SCAN", "program": "our DFT code", "energy_above_hull_meV_per_atom": 46, "magnetic_order": "none"}, "notes_on_the_results": {"notes": ["Aligned by the mean electrostatic potential, HSE06's valence-band top lies 0.43 eV below r²SCAN's, and its conduction-band bottom 0.21 eV above r²SCAN's, whose gap is 2.38 eV with the supercell's settings. These values leave out spin–orbit coupling, which hardly changes the ground state's gap. Unless it is said below, a deep level stays put while those edges move, so its depth changes by that edge's shift.", "The level (+1/−1) takes more than one electron at once (negative U), and there the charge 0 lies 0.68 eV higher by a hydrogen-like estimate.", "At a charge of +1, it has 1 N at 1.06 Å. At a charge of −1, it has 2 Hf at 2.11 to 2.37 Å and 2 N at 2.41 Å.", "H₂ is taken as no richer than at 1000 K and 1 bar, and all else is at 0 K. Steam and hydrogen's other gaseous compounds are counted only as solids at 0 K, so in a crystal that hydrogen reduces easily the true formation energy is higher. With the Fermi level less than 0.37 eV above the valence-band top its energy is below zero, so it would form until it had pushed the Fermi level back.", "The remaining notes are on the crystal's structure and ground state.", "The crystal's relaxation began in space group C2/m with 5 atoms in the primitive cell, and ended within 0.03 Å of the higher symmetry of space group I4/mmm.", "The crystal lies 46 meV per atom above another structure of this formula, one from the Materials Project in space group P1."]}, "run_times": {"this_property": ["Our DFT code, r²SCAN single point, 2 runs (5 atoms): 4 s (128 k-points) and 6 s (512 k-points) on 4 vCPUs (AMD EPYC).", "Our DFT code, HSE06 single point with band energies (5 atoms, 128 k-points, bands at 5 k-points): 42 s on 16 vCPUs (AMD EPYC).", "Our DFT code, r²SCAN single point with band energies (5 atoms, 243 k-points, bands at 4 k-points): 5 s on 4 vCPUs (AMD EPYC).", "Our DFT code, r²SCAN DFPT Γ-point phonons, permittivity and Born charges with their ground state (5 atoms, 192 k-points, 768-point k-mesh for the field's response in a reduced basis, 2,160-point k-mesh for the sum of the electric susceptibility): 2.3 min on 16 vCPUs (AMD EPYC).", "pydefect, finite-size charge corrections, 11 runs: 2 to 3 s each on 4 vCPUs, summing to 23 s.", "Its runs, timed or not, include those on the perfect crystal, and any on an element, but not those behind its hull of competing phases."]}}